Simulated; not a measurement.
{"formula": "FeNiPdPt", "space_group": "I-4m2", "property": "orbital make-up of the electronic states", "method": {"name": "r²SCAN, with Löwdin's projections of the states", "program": "our DFT code", "known_error": "In our tests on 61 crystals, our DFT code and VASP agreed within 0.05 eV on a centre and 1 point on a share nine times in ten, but another choice of orbitals often changes a share by 10 to 60% of itself, and typically moves a centre by 0.1 eV, or by 0.3 for an early metal's d and 0.7 for a metal's p."}, "notes": ["Our DFT code projects the states on free atoms' orbitals, made orthogonal by Löwdin's method, and our own script averages over energy, so counts and shares are approximate.", "A shell's centre is the mean energy of the middle 80% of its filled states, over all its element's atoms, and its marks are the means around their 10% and 90% points. Its count includes its share of the bonds, so a formally empty shell has one too.", "Energies are from the Fermi level, and states are counted down to −12 eV. A shell may have gaps between its marks, so its centre is a mean and needn't be a level. Weight in a distant band can pull a mark far out, and the centre too.", "Densities of states are of both spins, and are converged to about 5%, except beside narrow peaks and in dips. Those at the Fermi level are averaged over about 0.1 eV, so beside a steep edge they take in its tail.", "The rest of the states lies in shells that aren't named, such as most elements' outer s, or in no orbital, as between the atoms. Most metals' empty p shells aren't projected on, so their neighbours' counts and shares take in part of that weight.", "These states are calculated without spin–orbit coupling, which would split Pt 5d.", "The remaining notes are on the crystal's structure and ground state.", "r²SCAN puts the magnetic metals Cr, Fe and Co too low in energy beside many of their compounds, so one that has been made can seem unstable, most of all where that element is among its competing phases.", "r²SCAN can give a metal moments that are too large, or that the real one lacks, and can choose the wrong order."], "values": {"filled_shells": {"Fe 3d": {"electrons_per_atom": 6.4, "centre_eV": -3.74, "lower_mark_eV": -5.7, "upper_mark_eV": -1.1}, "Ni 3d": {"electrons_per_atom": 8.8, "centre_eV": -1.9, "lower_mark_eV": -4.1, "upper_mark_eV": -0.6}, "Pd 4d": {"electrons_per_atom": 9.3, "centre_eV": -3.53, "lower_mark_eV": -5.7, "upper_mark_eV": -1.4}, "Pt 5d": {"electrons_per_atom": 9.1, "centre_eV": -3.69, "lower_mark_eV": -5.7, "upper_mark_eV": -1.2}}, "states_at_the_fermi_level_per_eV_per_atom": 0.93, "mean_states_per_eV_per_atom_in_ranges_from_the_fermi_level": {"−1.5 to 0 eV": 1.26, "−0.3 to 0 eV": 0.85, "0 to 0.3 eV": 0.75, "0 to 1.5 eV": 0.86}, "shares_at_the_fermi_level_percent": {"Ni 3d": 53, "Fe 3d": 13, "Pt 5d": 12, "Pd 4d": 11, "the rest": 11}, "states_at_the_fermi_level_per_eV_per_atom_of_its_element": {"Fe 3d": 0.5, "Ni 3d": 1.95, "Pd 4d": 0.42, "Pt 5d": 0.43}}, "structure": {"cell": {"a": 3.858, "c": 7.201}, "sites": [["Fe", "2a", 0, 0, 0], ["Ni", "2b", 0, 0, 0.5], ["Pd", "2c", 0, 0.5, 0.25], ["Pt", "2d", 0, 0.5, 0.75]], "relaxed_in": "r²SCAN", "starting_structure": "a calculated one from the Alexandria database"}, "ground_state": {"method": "r²SCAN", "program": "our DFT code", "energy_above_hull_meV_per_atom": 37, "magnetic_order": "ferromagnetic"}, "notes_on_the_results": {"notes": ["Within 1.5 eV of the Fermi level the density of states, per eV and atom and averaged over about 0.1 eV, is highest (2.11) at −1.05 eV. Within 1.5 eV of the Fermi level it is lowest (0.54) at +0.40 eV."]}, "run_times": {"this_property": ["Our DFT code, r²SCAN single point with density of states (4 atoms, 10×10×10 k-mesh, 19×19×19 k-mesh for the density of states, spin-polarised): 33 s on 16 vCPUs (AMD EPYC)."]}}